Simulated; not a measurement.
{"formula": "Sc8CuSe3", "space_group": "Pm", "property": "relaxed structure and formation energy", "method": {"name": "r²SCAN", "program": "dft", "known_error": "On compounds other than oxides and halides in our tests, it missed measured formation enthalpies by 0.06 eV per atom and volumes by 1.6% on average. Its competing phases and elements may have used any of our builds. Put on one zero, their energies agreed within 0.13 meV per atom in nine of ten, but about one magnetic run in fifty ended in another state."}, "notes": ["A learned potential took the relaxation's first steps, and DFT finished it. No distortion of lower symmetry was looked for, except any that an order of spins or orbitals brings, so the crystal may be unstable against one.", "The hull is built from a list of measured and predicted phases of these elements, in the same method. Most of those were relaxed by a learned potential and then loosely by DFT, which in a few left the potential's cell as it was.", "In our tests the cohesive energies of 22 transition metals missed by 0.4 eV per atom on average, and a compound carries its elements' errors in proportion.", "The states at the Fermi level are averaged over about 0.1 eV.", "A label such as Sc1 counts that element's sites, in the structure's order.", "The formation energy is relative to hcp Sc (ferromagnetic in r²SCAN, unlike the real metal; the moments lower that metal by about 40 meV per Sc atom), fcc Cu and trigonal Se.", "Our list of phases has no other structure of this formula, so none was compared."], "caution": "Some of these results are doubtful; see the notes after them.", "structure": {"cell": {"a": 10.334, "b": 3.694, "c": 19.43, "beta": 90.52}, "sites": [["Sc", "1a", 0, 0, 0], ["Sc", "1a", 0.0009, 0, 0.501], ["Sc", "1a", 0.1345, 0, 0.2574], ["Sc", "1a", 0.2708, 0, 0.6044], ["Sc", "1a", 0.3196, 0, 0.4094], ["Sc", "1a", 0.3631, 0, 0.7969], ["Sc", "1a", 0.436, 0, 0.1551], ["Sc", "1a", 0.5752, 0, 0.6529], ["Sc", "1a", 0.6269, 0, 0.2938], ["Sc", "1a", 0.6759, 0, 0.9087], ["Sc", "1a", 0.7222, 0, 0.1011], ["Sc", "1a", 0.859, 0, 0.7548], ["Sc", "1b", 0.0623, 0.5, 0.3753], ["Sc", "1b", 0.1214, 0.5, 0.7357], ["Sc", "1b", 0.1785, 0.5, 0.1205], ["Sc", "1b", 0.2201, 0.5, 0.9262], ["Sc", "1b", 0.362, 0.5, 0.2726], ["Sc", "1b", 0.4979, 0.5, 0.5283], ["Sc", "1b", 0.4993, 0.5, 0.0289], ["Sc", "1b", 0.6332, 0.5, 0.7735], ["Sc", "1b", 0.7762, 0.5, 0.4272], ["Sc", "1b", 0.8172, 0.5, 0.6202], ["Sc", "1b", 0.8714, 0.5, 0.235], ["Sc", "1b", 0.9286, 0.5, 0.8738], ["Cu", "1a", 0.1087, 0, 0.8425], ["Cu", "1a", 0.8837, 0, 0.3425], ["Cu", "1b", 0.6147, 0.5, 0.1859], ["Se", "1a", 0.0193, 0, 0.641], ["Se", "1a", 0.287, 0, 0.0297], ["Se", "1a", 0.7116, 0, 0.5288], ["Se", "1a", 0.9805, 0, 0.1397], ["Se", "1b", 0.2125, 0.5, 0.5018], ["Se", "1b", 0.3842, 0.5, 0.6913], ["Se", "1b", 0.4777, 0.5, 0.8883], ["Se", "1b", 0.518, 0.5, 0.3892], ["Se", "1b", 0.7866, 0.5, 0.9986]], "relaxed_in": "r²SCAN", "before_relaxation": {"source": "a guess, made by putting other elements into another crystal's structure, and relaxing or resizing it with learned potentials", "space_group": "Pm", "cell": {"a": 10.288, "b": 3.667, "c": 19.598, "beta": 90.72}, "sites": [["Sc", "1a", 0, 0, 0], ["Sc", "1a", 0.0009, 0, 0.5017], ["Sc", "1a", 0.1361, 0, 0.2545], ["Sc", "1a", 0.2741, 0, 0.6042], ["Sc", "1a", 0.3214, 0, 0.4112], ["Sc", "1a", 0.3619, 0, 0.8007], ["Sc", "1a", 0.437, 0, 0.1567], ["Sc", "1a", 0.574, 0, 0.652], ["Sc", "1a", 0.6261, 0, 0.2951], ["Sc", "1a", 0.6745, 0, 0.9104], ["Sc", "1a", 0.7252, 0, 0.101], ["Sc", "1a", 0.8541, 0, 0.7525], ["Sc", "1b", 0.0655, 0.5, 0.3751], ["Sc", "1b", 0.1174, 0.5, 0.7369], ["Sc", "1b", 0.179, 0.5, 0.1197], ["Sc", "1b", 0.2203, 0.5, 0.929], ["Sc", "1b", 0.3621, 0.5, 0.2761], ["Sc", "1b", 0.4998, 0.5, 0.5283], ["Sc", "1b", 0.5013, 0.5, 0.0296], ["Sc", "1b", 0.6273, 0.5, 0.7759], ["Sc", "1b", 0.777, 0.5, 0.428], ["Sc", "1b", 0.8197, 0.5, 0.6191], ["Sc", "1b", 0.8747, 0.5, 0.2348], ["Sc", "1b", 0.928, 0.5, 0.8725], ["Cu", "1a", 0.1089, 0, 0.8432], ["Cu", "1a", 0.8841, 0, 0.3418], ["Cu", "1b", 0.6177, 0.5, 0.1873], ["Se", "1a", 0.0209, 0, 0.6408], ["Se", "1a", 0.2906, 0, 0.0315], ["Se", "1a", 0.711, 0, 0.5289], ["Se", "1a", 0.9814, 0, 0.1387], ["Se", "1b", 0.2149, 0.5, 0.503], ["Se", "1b", 0.3822, 0.5, 0.6957], ["Se", "1b", 0.4753, 0.5, 0.891], ["Se", "1b", 0.5194, 0.5, 0.3908], ["Se", "1b", 0.7895, 0.5, 0.9987]]}}, "values": {"formation_energy_eV_per_atom": -0.964, "energy_above_hull_meV_per_atom": 5, "cohesive_energy_eV_per_atom": 4.61, "band_gap_eV": 0.0, "states_at_fermi_level_per_eV_per_atom": 0.79, "unenhanced_sommerfeld_coefficient_mJ_per_K2_per_mol_of_atoms": 1.86, "density_g_per_cm3": 4.43, "volume_Å3_per_atom": 20.6, "magnetic_order": "ferromagnetic", "kind_of_order_is_decided_in_this_method": false, "net_moment_μB_per_formula_unit": 0.51, "dimensions_of_bonding": 3, "is_polar": true, "nearest_neighbours_Å": {"Sc–Cu": 2.68, "Sc–Se": 2.7}, "neighbours": {"Sc1, Sc2 and Sc19": "4 Se at 2.72 to 3.04 Å, 10 Sc at 3.13 to 3.78 Å and 1 Cu at 3.27 to 3.30 Å", "Sc3, Sc12 and Sc17": "1 Se at 2.77 Å, 12 Sc at 3.00 to 3.71 Å and 1 Cu at 3.08 to 3.12 Å", "Sc4": "5 Se (1 at 2.70, 2 at 2.76 and 2 at 2.78 Å) and 8 Sc at 3.28 to 3.69 Å", "Sc5, Sc10, Sc15 and Sc22": "4 Se at 2.78 to 2.81 Å and 12 Sc at 3.18 to 3.91 Å", "Sc6": "4 Se (2 at 2.77 and 2 at 2.82 Å), 1 Cu at 2.78 Å and 9 Sc at 3.32 to 3.69 Å", "Sc7, Sc13 and Sc24": "2 Cu at 2.68 to 2.70 Å, 1 Se at 2.85 to 2.89 Å and 11 Sc at 3.04 to 3.71 Å", "Sc8": "3 Se (1 at 2.80 and 2 at 2.81 Å) and 11 Sc at 3.04 to 3.69 Å", "Sc9 and Sc23": "3 Cu at 2.79 to 2.81 Å, 2 Se at 2.85 to 2.86 Å and 9 Sc at 3.31 to 3.69 Å", "Sc11 and Sc14": "2 Cu at 2.72 to 2.78 Å, 3 Se at 2.77 to 2.86 Å and 9 Sc at 3.15 to 3.76 Å", "Sc16 and Sc21": "2 Cu at 2.71 to 2.72 Å, 3 Se at 2.76 to 2.81 Å and 10 Sc at 3.13 to 3.87 Å", "Sc18": "5 Se (4 at 2.71 to 2.99 and 1 at 3.39 Å) and 10 Sc at 3.14 to 3.74 Å", "Sc20": "2 Se at 2.76 and 3.02 Å and 12 Sc at 3.00 to 3.69 Å", "Cu1, Cu2 and Cu3": "9 Sc at 2.68 to 3.30 Å", "Se1, Se4, Se7 and Se8": "7 Sc at 2.70 to 2.86 Å", "Se2, Se3, Se5 and Se9": "8 Sc at 2.78 to 3.04 Å", "Se6": "9 Sc (8 at 2.76 to 3.02 and 1 at 3.39 Å)"}, "shortest_distances_of_other_pairs_Å": {"Cu–Cu": 3.69}, "lowest_mixture_of_other_formulas": [{"formula": "ScSe", "space_group": "P6_3/mmc", "share_of_atoms": 0.5, "formation_energy_eV_per_atom": -1.836, "structure_is_by_analogy": true}, {"formula": "Sc2Cu", "space_group": "Pnma", "share_of_atoms": 0.25, "formation_energy_eV_per_atom": -0.205, "structure_is_by_analogy": true}, {"formula": "Sc", "share_of_atoms": 0.25}], "energy_above_that_mixture_meV_per_atom": 5}, "notes_on_the_results": {"notes": ["Through its 1 to 5 Se, each Sc shares a face with 0 to 1 Sc, edges with 0 to 9 Sc, and corners with 6 to 18 Sc (Sc–Se–Sc 63 to 150°). That count leaves out Cu.", "The ScSe in the mixture lies 33 meV per atom below a measured form, which is in space group Fm-3m (COD 1537916).", "The relaxed crystal is itself among the listed phases, one built by analogy with a form of Sc₈CuTe₃.", "The magnetic order is undecided, since the lowest states are too close to rank with confidence. DFT often gives a metal weak moments that the real one lacks, so this one's may not be real."]}, "run_times": {"relaxation_and_ground_state": ["The learned potential PET-MAD, first guess at the structure, which DFT may not use (36 atoms): 9 s on 4 vCPUs (Intel Xeon).", "r²SCAN single point, 16 runs: from 45 s (36 atoms, 21 k-points, spin-polarised) to 44 min (72 atoms, 36 k-points, spin-polarised, light settings) on 16 vCPUs, summing to 1.7 h.", "r²SCAN relaxation, 2 runs (36 atoms, 54 k-points, 6 steps): 2.6 min and 11 min (spin-polarised) on 16 vCPUs (Intel Xeon).", "r²SCAN single point with band energies (36 atoms, 120 k-points, bands at 99 k-points, spin-polarised): 16 min on 16 vCPUs (Intel Xeon).", "Together these used 35 vCPU-hours."]}}